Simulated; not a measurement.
{"formula": "Hg4BeSe5", "space_group": "I-4", "property": "doping limits", "method": {"name": "r²SCAN+rVV10 supercells of the charged native defects, at one k-point, corrected for their size, and set against HSE06's band edges", "program": "VASP 6.6.1, with our DFT code for the band edges and the permittivity, and pydefect 0.10.1 for the correction", "known_error": "Where two crystals' limits differed by 0.75 eV or more, the one with the lower value had reached the higher measured carrier density in 26 of 26 p-type pairs, mostly against three oxides, and 36 of 47 n-type ones, and in wide gaps the limits can be too hopeful by 0.7 eV or more."}, "notes": ["A limit is the Fermi level at which the first of these native defects costs nothing, and says nothing of whether a dopant dissolves or is shallow.", "The remaining notes are on the crystal's structure and ground state.", "With spin–orbit coupling a gap in r²SCAN+rVV10 is usually too narrow, so it needn't be nearer the real one than the gap without."], "caution": "The crystal's structure or ground state is in some doubt; see the notes after the results.", "values": {"host_band_gap_eV": 0.62, "p_type_limit_above_valence_band_eV": null, "n_type_limit_below_conduction_band_eV": -0.52, "growth_for_these_limits": "the best for each doping"}, "structure": {"cell": {"a": 9.336, "c": 5.957}, "sites": [["Hg", "8g", 0.1011, 0.2874, 0.4983], ["Be", "2a", 0, 0, 0], ["Se", "2c", 0, 0.5, 0.25], ["Se", "8g", 0.0843, 0.8201, 0.789]], "relaxed_in": "r²SCAN+rVV10", "starting_structure": "a calculated one, made by putting other elements into a structure from the Materials Project or the Crystallography Open Database and relaxing it with the learned potential PET-OMat"}, "ground_state": {"method": "r²SCAN+rVV10", "program": "our DFT code", "energy_above_hull_meV_per_atom": 35, "magnetic_order": "none"}, "notes_on_the_results": {"notes": ["The limits are from vacancies of Hg, Be and Se; interstitial Hg, Be and Se; the antisites Se on Hg, Se on Be, Hg on Se and Be on Se. Net charges are in brackets, with any spin. With its electrons paired, each is taken at its usual charges, or, if it has none, at growing charges of both signs, up to one that is too great for it, and beyond 4 only as far as its ions' full charges lead. Unpaired electrons are tried where one of those states has a level for them. A listed state needn't be the defect's stable one anywhere in the gap, and at a high charge may include carriers that the host traps beside it. The supercell has 50 atoms, and its images lie 11.1 Å apart. There, at one mean-value k-point, away from Γ, VASP relaxed 60 defect structures with PBEsol, and then, with r²SCAN+rVV10, each defect's best at each charge that it held. A relaxation stops, often at its first step in the second functional, once it is predicted to gain under 4 meV more in the first or 8 meV in the second, and that gain is counted. One that runs out of steps may have up to 50 meV left. The size correction (after Kumagai and Oba) uses a static permittivity of 18.8 to 20.0 by axis, from our DFT code's perturbation theory with r²SCAN. That functional gives this crystal a direct gap of only 0.16 eV, so the permittivity is a rough one, from a coarse k-mesh that avoids the points of high symmetry.", "Aligned by the mean electrostatic potential, HSE06's valence-band top lies 0.24 eV below r²SCAN+rVV10's, and its conduction-band bottom 0.25 eV above r²SCAN+rVV10's, whose gap is 0.12 eV with the supercell's settings. Spin–orbit coupling is left out, and may narrow that gap by up to a few tenths of an eV. The chemical potentials are bounded by the crystal's competing phases, calculated in our DFT code with r²SCAN+rVV10 at 0 K. Any lower form of its own formula is ignored. These energies put the crystal 35 meV per atom above its competing phases of other formulas, so it is taken as level with them, which narrows the chemical potentials' range or fixes them.", "p-type limit: not settled, since the whole cell rearranged around Be on Se (4+), which might pin first. The structures that did settle put it at −0.24 eV or more, counted from the valence-band top into the gap. Only with the Fermi level at that value would the Se vacancy (2+) cost nothing. This is with chemical potentials, counted from the elements at 0 K, of −0.51 eV for Hg, −1.89 eV for Be and 0.00 eV for Se, in equilibrium with elemental Se, solid BeSe from the Materials Project and solid HgSe from the Materials Project.", "In that growth, with the Fermi level at the valence-band top, the formation energies, in the order in which the donors would pin it, are 0.48 eV for the Se vacancy (2+), 0.59 eV for Hg on Se (2+), 0.68 eV for interstitial Be (2+), 0.78 eV for Se on Be (2+), 0.86 eV for Se on Hg (2+), 0.88 eV for interstitial Hg (2+), 1.00 eV for Se on Hg (+, spin 1/2), 1.12 eV for Se on Be (+, spin 1/2) and 2.31 eV for Be on Se (2+). Around the Se vacancy (2+), its 4 nearest Hg (at first 2.65 Å away) move about 0.5 Å outwards.", "n-type limit: −0.52 eV, counted from the conduction-band bottom into the gap, and so inside the band. Only with the Fermi level there would the Be vacancy (2−) cost nothing. This is with chemical potentials, counted from the elements at 0 K, of 0.00 eV for Hg, −1.38 eV for Be and −0.51 eV for Se, in equilibrium with elemental Hg, solid BeSe from the Materials Project and solid HgSe from the Materials Project.", "In that growth, with the Fermi level at the conduction-band bottom, the formation energies, in the order in which the acceptors would pin it, are 1.03 eV for the Be vacancy (2−), 1.18 eV for the Hg vacancy (2−), 1.92 eV for the Se vacancy (2−), 5.17 eV for Hg on Se (4−), 4.13 eV for Hg on Se (3−, spin 1/2), 5.91 eV for Be on Se (4−), 1.59 eV for the Se vacancy (−, spin 1/2), 5.06 eV for Be on Se (3−, spin 1/2), 3.71 eV for Hg on Se (2−, spin 1), 4.08 eV for Be on Se (2−) and 3.60 eV for Be on Se (−, spin 1/2). Where a defect costs more at a greater charge, by these energies it never takes that charge with the Fermi level in the gap. For interstitial Se (2−) and a lower form of Hg on Se (4−) there is only a rough estimate from PBEsol, by which each would pin the Fermi level later. Around the Be vacancy (2−), its 4 nearest Se (at first 2.24 Å away) move about 0.1 Å inwards.", "Se on Hg (4+), Se on Hg (3+), Se on Be (4+), Se on Be (3+), Hg on Se (4+) and Hg on Se (3+) are left out, since each doesn't hold that charge here, and takes electrons from the valence band or from distant atoms. Interstitial Se (−) and Hg on Se (−) are left out, since each doesn't hold that charge here, and gives electrons to the conduction band or to distant atoms. Whether a defect holds a charge was tested only in PBEsol or r²SCAN, so a state that is left out might be held with the Fermi level between r²SCAN's band edge and HSE06's. The n-type limit lies beyond r²SCAN's own band edge, so such a state could pin the Fermi level sooner. A hole or an electron in a wide orbital that is made of a band's own states is taken to move with that band's edge from r²SCAN to HSE06. The formation energies above include that change, which is 0.25 eV for Hg on Se (2−, spin 1).", "The remaining notes are on the crystal's structure and ground state.", "In r²SCAN+rVV10, a gap as narrow as this crystal's is often half the real one, or less."]}, "run_times": {"this_property": ["Our DFT code, r²SCAN single point, 2 runs (10 atoms): 8 s (32 k-points) and 15 s (160 k-points) on 4 vCPUs (AMD EPYC).", "Our DFT code, r²SCAN single point with band energies (10 atoms, 96 k-points, bands at 91 k-points): 10 s on 16 vCPUs (AMD EPYC).", "Our DFT code, r²SCAN single point with band energies, 2 runs (10 atoms, 96 k-points, bands at 3 k-points): 10 s each on 4 vCPUs (AMD EPYC).", "Our DFT code, HSE06 single point (10 atoms, 81 k-points): 86 s on 16 vCPUs (Intel Xeon).", "Our DFT code, HSE06 single point with band energies (10 atoms, 81 k-points, bands at 3 k-points): 81 s on 16 vCPUs (AMD EPYC).", "Our DFT code, r²SCAN single point with band energies (10 atoms, 81 k-points, bands at 4 k-points): 15 s on 4 vCPUs (Intel Xeon 6975P-C).", "Our DFT code, r²SCAN DFPT permittivity and Born charges with their ground state (10 atoms, 45 k-points): 12 min on 4 vCPUs (Intel Xeon 6975P-C).", "Our DFT code, r²SCAN DFPT Γ-point phonons with their ground state (10 atoms, 45 k-points): 93 min on 4 vCPUs (AMD EPYC).", "pydefect, finite-size charge corrections, 83 runs: 2 to 3 s each on 4 vCPUs (Intel Xeon), summing to 2.8 min.", "Its runs, timed or not, include those on the perfect crystal, and any on an element, but not those behind its hull of competing phases."]}}